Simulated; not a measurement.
{"formula": "Sc2Co21B6", "space_group": "Fm-3m", "property": "plasma frequency and Fermi velocity", "method": {"name": "r²SCAN", "program": "The DFT code and BoltzTraP2 26.3.1", "known_error": "In our tests on 28 metals, its plasma frequencies missed the measured ones by 13% in the median and were mostly too high, most of all in the magnets Fe and FeSn, at 1.7 and 2.6 times the measured."}, "notes": ["BoltzTraP2 interpolated the bands from 3276 irreducible k-points. The sums over the Fermi surface are at 300 K, without spin–orbit coupling. The plasma frequency is Drude's, unscreened. All electrons are taken to have one mean free path λ, which isn't calculated. Correlations that make electrons heavier are left out.", "These are the figures of the magnetic order that is given, and can change much with that order.", "The remaining notes are on the crystal's structure and ground state.", "r²SCAN puts the magnetic metals Cr, Fe and Co too low in energy beside many of their compounds, so one that has been made can seem unstable, most of all where that element is among its competing phases.", "r²SCAN can give a metal moments that are too large, or that the real one lacks, and can choose the wrong order."], "structure": {"cell": {"a": 10.526}, "sites": [["Sc", "8c", 0.25, 0.25, 0.25], ["Co", "4a", 0, 0, 0], ["Co", "32f", 0.3868, 0.3868, 0.3868], ["Co", "48h", 0, 0.1719, 0.1719], ["B", "24e", 0.2684, 0, 0]], "relaxed_in": "r²SCAN", "starting_structure": "a calculated one from the Materials Project"}, "values": {"plasma_frequency_eV": 2.87, "rms_fermi_velocity_1e5_m_per_s": 1.91, "resistivity_times_mean_free_path_1e-16_ohm_m2": 15.2, "spin_polarisation_of_current_percent": 56}, "ground_state": {"method": "r²SCAN", "program": "dft", "energy_above_hull_meV_per_atom": 43, "magnetic_order": "ferromagnetic"}, "notes_on_the_results": {"notes": ["The mean plasma frequency is 2.54 eV for the majority spin and 1.35 eV for the minority spin, which add in squares. In these sums the two spins have 0.18 and 0.68 states per eV and atom, with root-mean-square velocities of 3.68 and 1.01 × 10⁵ m/s. With one relaxation time, the current's spin polarisation is 56%, in favour of the majority spin."]}, "run_times": {"this_property": ["r²SCAN single point with band energies, 45 runs (29 atoms, 7×7×7 k-mesh, spin-polarised): from 29 s (bands at 35 k-points) to 2.0 min (bands at 182 k-points) on 16 vCPUs (AMD EPYC), summing to 57 min.", "BoltzTraP2, band interpolation and Boltzmann transport, 6 runs (29 atoms, 33 bands): from 7 s (35 irreducible k-points) to 44 s (1,240 irreducible k-points) on 4 vCPUs (Intel Xeon), summing to 90 s.", "BoltzTraP2, band interpolation and Boltzmann transport (29 atoms, 33 bands, 3,276 irreducible k-points): 3.4 min on 32 vCPUs (AMD EPYC).", "Together these used 17 vCPU-hours."]}}